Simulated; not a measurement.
{"formula": "AgZn3GaS5", "space_group": "P1", "property": "point defect", "of": {"defect": "N on S's site", "site": ["S", "1a", 0.1356, 0.5154, 0.6051]}, "method": {"name": "DD-RSH-CAM supercell at one k-point, with the atoms held where r²SCAN left them after a search in PBEsol, and corrected for its size", "program": "VASP 6.6.1, with our DFT code for the band gap and the permittivities, and pydefect 0.10.1 for the correction", "known_error": "Four deep acceptors' levels were 0.4 to 1.2 eV deeper than measured."}, "notes": ["Only the nearest neighbours are listed, so longer bonds may be left out.", "The remaining notes are on the crystal's structure and ground state.", "r²SCAN puts Cu's and Ag's filled d levels too high, so such a compound's gap is typically 0.6 to 1.1 eV too narrow, and can close."], "caution": "Some of these results are doubtful; see the notes after them.", "values": {"host_band_gap_eV": 3.51, "stable_charges": [1, 0, -1], "further_charges_may_be_stable": true, "transition_levels": [{"charges": "+1/0", "above_valence_band_eV": 0.21, "below_conduction_band_eV": 3.29}, {"charges": "0/-1", "above_valence_band_eV": 0.44, "below_conduction_band_eV": 3.06}]}, "structure": {"cell": {"a": 6.339, "b": 6.667, "c": 10.193, "alpha": 70.97, "beta": 90, "gamma": 89.96}, "sites": [["Ag", "1a", 0, 0, 0], ["Ag", "1a", 0.4981, 0.1329, 0.4015], ["Zn", "1a", 0.0056, 0.7866, 0.407], ["Zn", "1a", 0.0064, 0.4077, 0.1982], ["Zn", "1a", 0.497, 0.3434, 0.9973], ["Zn", "1a", 0.5087, 0.9243, 0.8072], ["Zn", "1a", 0.512, 0.5241, 0.6027], ["Zn", "1a", 1.0029, 0.596, 0.8029], ["Ga", "1a", 0.0052, 0.1915, 0.6002], ["Ga", "1a", 0.5057, 0.7268, 0.2027], ["S", "1a", 0.1007, 0.1283, 0.4016], ["S", "1a", 0.1356, 0.5154, 0.6051], ["S", "1a", 0.1349, 0.3567, 1.0011], ["S", "1a", 0.1393, 0.9303, 0.784], ["S", "1a", 0.1457, 0.7206, 0.2161], ["S", "1a", 0.6025, 0.9985, 0.0085], ["S", "1a", 0.6338, 0.6, 0.7976], ["S", "1a", 0.6369, 0.7737, 0.4], ["S", "1a", 0.6377, 0.4181, 0.1877], ["S", "1a", 0.6456, 0.1926, 0.6179]], "relaxed_in": "r²SCAN", "starting_structure": "a calculated one from the Materials Project"}, "ground_state": {"method": "r²SCAN", "program": "our DFT code", "energy_above_hull_meV_per_atom": 13, "magnetic_order": "none"}, "notes_on_the_results": {"notes": ["Charges from +1 to −1 were calculated, in a supercell of 80 atoms whose images lie 12.0 Å apart. There, at one mean-value k-point, away from Γ, VASP relaxed twelve defect structures with PBEsol, and then, with r²SCAN, the best at each charge that the defect held. A relaxation stops, often at its first step in the second functional, once it is predicted to gain under 4 meV more in the first or 8 meV in the second, and that gain is counted. One that runs out of steps may have up to 50 meV left. The size correction (after Kumagai and Oba) uses a static permittivity of 8.5 to 8.9 by axis. Of three sites it is on the one that is lowest at a charge of −1, by 0.31 and 0.34 eV in PBEsol. Its other charges were started only there, and on another site its levels may differ. Of the ten sites that S has, only three were calculated.", "VASP then ran DD-RSH-CAM on three of the defect's structures and on the perfect cell, with the atoms held. Those are the states that were stable in r²SCAN or might become so, and the hybrid hasn't tested any other charge. The valence-band top is the perfect cell's highest level, moved by r²SCAN's step from its k-point to the true top, and the gap of 3.5 eV is DD-RSH-CAM's by our DFT code. DD-RSH-CAM's share of exact exchange falls from 100% at short range to 18% at long range, which is the inverse of the crystal's electronic permittivity, and is half way between at 0.4 Å.", "As the Fermi level rises through the gap, the defect's charge goes from +1 to 0, then −1. (+1/0) lies 0.21 eV above the valence-band top and 3.29 eV below the conduction-band bottom. (0/−1) lies 0.44 eV above the valence-band top and 3.06 eV below the conduction-band bottom.", "Counting from the valence-band top, the study from r²SCAN's energies, in HSE06's gap of 2.9 eV, has (0/−1) at 0.38 eV. That puts (0/−1) 2.48 eV below HSE06's conduction-band bottom. That study's energy at a charge of 0 isn't plain r²SCAN's, whose self-interaction tends to spread a carrier. The trapped hole's energy is taken from its orbital, as calculated in the same structure without that carrier.", "At a charge of −1, it has 1 Ga at 1.93 Å and 3 Zn at 2.00 Å, where S had 1 Ga at 2.33 Å and 3 Zn at 2.38 to 2.40 Å. At a charge of 0, with one unpaired electron and 62% of the atoms' spin on one S and one Ag, it has 1 Ga at 1.92 Å and 3 Zn at 2.00 Å, where S had 1 Ga at 2.33 Å and 3 Zn at 2.38 to 2.40 Å. At a charge of +1, it has 1 S at 1.84 Å, 1 Ga at 1.97 Å and 2 Zn at 2.08 Å, where S had 1 Ga at 2.33 Å and 3 Zn at 2.38 to 2.40 Å (of which 1 Zn is now 4.02 Å away), and lies 1.0 Å off the site, and one S atom has moved 1.1 Å towards the defect's site.", "With self-interaction taken out, the study in r²SCAN traps a hole 0.38 eV from the valence-band top, at a charge of 0. Methods can differ by half an eV or more on such a carrier, even on one structure.", "No starting structure put a second hole into the first one's distortion, so a state with two may lie lower than any here, which would deepen its level or add one.", "The charge 0 is stable by only 0.12 eV, which is within this method's error, so it may not be stable at all."]}, "run_times": {"this_property": ["Our DFT code, r²SCAN DFPT permittivity and Born charges with their ground state (20 atoms, 36 k-points, further k-points of its own for the field's response): 2.6 min on 16 vCPUs (AMD EPYC).", "Our DFT code, RPA@r²SCAN dielectric matrix at one q-point with its ground state (20 atoms, 2 k-points, 1,699 empty bands, 150 eV screening cutoff): 66 s on 16 vCPUs (AMD EPYC).", "Our DFT code, DD-RSH-CAM single point (20 atoms, 24 k-points): 6.9 min on 16 vCPUs (AMD EPYC).", "Our DFT code, r²SCAN single point (20 atoms, 24 k-points): 15 s on 4 vCPUs (AMD EPYC 9R45).", "Our DFT code, HSE06 single point (20 atoms, 24 k-points): 3.4 min on 16 vCPUs (AMD EPYC).", "Our DFT code, r²SCAN single point with band energies (20 atoms, 75 k-points, bands at 4 k-points): 51 s on 4 vCPUs (AMD EPYC 9R45).", "Our DFT code, r²SCAN DFPT Γ-point phonons, permittivity and Born charges with their ground state (20 atoms, 36 k-points, further k-points of its own for the field's response): 3.8 min on 16 vCPUs (AMD EPYC).", "pydefect, finite-size charge corrections, 17 runs: 2 to 4 s each on 4 vCPUs, summing to 43 s.", "Its runs, timed or not, include those on the perfect crystal, and the semilocal search for the defect's structures."]}}